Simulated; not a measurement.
{"formula": "MoFeRh6", "space_group": "P4/mmm", "property": "plasma frequency and Fermi velocity", "method": {"name": "r²SCAN", "program": "The DFT code and BoltzTraP2 26.3.1", "known_error": "In our tests on 28 metals, its plasma frequencies missed the measured ones by 13% in the median and were mostly too high, most of all in the magnets Fe and FeSn, at 1.7 and 2.6 times the measured."}, "notes": ["BoltzTraP2 interpolated the bands from 1539 irreducible k-points. The sums over the Fermi surface are at 300 K, without spin–orbit coupling. The plasma frequency is Drude's, unscreened. All electrons are taken to have one mean free path λ, which isn't calculated. Correlations that make electrons heavier are left out.", "These are the figures of the magnetic order that is given, and can change much with that order.", "The remaining notes are on the crystal's structure and ground state.", "r²SCAN puts the magnetic metals Cr, Fe and Co too low in energy beside many of their compounds, so one that has been made can seem unstable, most of all where that element is among its competing phases.", "r²SCAN can give a metal moments that are too large, or that the real one lacks, and can choose the wrong order."], "values": {"plasma_frequency_eV": 4.84, "rms_fermi_velocity_1e5_m_per_s": 4.37, "resistivity_times_mean_free_path_1e-16_ohm_m2": 10.0, "lowest_plasma_frequency_eV": 3.88, "highest_plasma_frequency_eV": 5.25, "resistivity_times_mean_free_path_along_best_axis_1e-16_ohm_m2": 8.34, "resistivity_times_mean_free_path_along_worst_axis_1e-16_ohm_m2": 16.7}, "structure": {"cell": {"a": 3.808, "c": 7.601}, "sites": [["Mo", "1a", 0, 0, 0], ["Fe", "1b", 0, 0, 0.5], ["Rh", "1c", 0.5, 0.5, 0], ["Rh", "1d", 0.5, 0.5, 0.5], ["Rh", "4i", 0, 0.5, 0.2484]], "relaxed_in": "r²SCAN", "starting_structure": "a calculated one from the Alexandria database"}, "ground_state": {"method": "r²SCAN", "program": "dft", "energy_above_hull_meV_per_atom": 10, "magnetic_order": "antiferromagnetic"}, "notes_on_the_results": {"notes": ["The plasma frequency is 5.25 eV in the ab plane and 3.88 along c, with a root mean square of 4.84. On their own k-mesh, these sums have 0.65 states per eV and atom at the Fermi level.", "The resistivity times λ is 8.34 × 10⁻¹⁶ Ω m² in the ab plane and 16.7 along c, with a harmonic mean of 10.0."]}, "run_times": {"this_property": ["r²SCAN single point with band energies, 18 runs (16 atoms, 392 k-points, spin-polarised): from 30 s (bands at 45 k-points) to 95 s (bands at 308 k-points) on 16 vCPUs, summing to 18 min.", "BoltzTraP2, band interpolation and Boltzmann transport, 5 runs (16 atoms): from 5 s (34 bands, 45 irreducible k-points) to 28 s (36 bands, 1,539 irreducible k-points) on 4 vCPUs (Intel Xeon), summing to 69 s.", "Together these used 4.9 vCPU-hours."]}}